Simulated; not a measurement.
{"formula": "CdBeTe2", "space_group": "Pmc2_1", "property": "surface energy and band edges", "of": {"face": "(0 1 0)", "termination": "Te, with Be at 0.17 Å beneath it as cut"}, "method": {"name": "r²SCAN+rVV10 on a slab, with HSE06 for the band edges that are marked so", "program": "dft", "known_error": "In our tests on ten faces, ionisation energies were on average 0.4 eV off in HSE06 and 0.8 in r²SCAN, and up to 1.1 and 1.7 too low (MgO), and seven faces' affinities 0.3 and 0.4 eV off on average, and up to 0.9 and 1.2; the surface energy is untested."}, "notes": ["The band edges are the crystal's own, and leave out the face's states in the gap.", "The cut breaks 6.7 Be–Te (2.44 Å) bonds per nm², for the two new faces together.", "The slab is bare and stoichiometric. A learned potential (PET-OMat) chose its cut and starting positions, from which r²SCAN+rVV10 relaxed it, with its middle held. A reconstruction may have been missed.", "The remaining notes are on the crystal's structure and ground state.", "The gap in r²SCAN+rVV10 is typically 20 to 30% too narrow, by our tests.", "With spin–orbit coupling a gap in r²SCAN+rVV10 is usually too narrow, so it needn't be nearer the real one than the gap without."], "values": {"surface_energy_J_per_m2": 0.41, "ionisation_energy_eV": 5.39, "electron_affinity_eV": 3.5, "ionisation_energy_hse06_eV": 5.6, "electron_affinity_hse06_eV": 3.29, "gap_at_face_eV": 1.76, "filled_surface_states_above_valence_top_eV": 0.13, "tensile_surface_stress_averaged_over_directions_N_per_m": 0.2, "outer_atoms_move_out_from_slab_middle_A": {"Te": 0.15}}, "structure": {"cell": {"a": 4.213, "b": 7.512, "c": 7.067}, "sites": [["Cd", "2a", 0, 0.1721, 0], ["Be", "2b", 0.5, 0.343, 0.4931], ["Te", "2a", 0, 0.1895, 0.3964], ["Te", "2b", 0.5, 0.3661, 0.8405]], "relaxed_in": "r²SCAN+rVV10", "starting_structure": "a calculated one from the Alexandria database", "slab": {"atoms": 24, "thickness_A": 22.5, "surface_cell": {"a": 4.21, "b": 7.07, "gamma": 90.0}}}, "ground_state": {"method": "r²SCAN+rVV10", "program": "dft", "energy_above_hull_meV_per_atom": 40, "magnetic_order": "none"}, "notes_on_the_results": {"notes": ["The values leave out spin–orbit coupling, which takes the crystal's gap from 1.89 to 1.70 eV, and can move both band edges.", "Another cut of this face gives 0.45 J/m².", "The remaining notes are on the crystal's structure and ground state.", "Another structure of this formula, one built by analogy in space group I-42d, lies 22 meV per atom below the crystal."]}, "run_times": {"this_property": ["The learned potential PET-OMat, first guess at the structure, which DFT may not use (8 atoms): 11 s on 4 vCPUs (AMD EPYC).", "The learned potential PET-OMat, screening and relaxations of candidate slabs, 3 runs (at most 128 atoms): from 28 s (1 face) to 3.3 min (13 faces) on 16 vCPUs (AMD EPYC), summing to 4.5 min.", "r²SCAN+rVV10 single point, 4 runs (9 k-points, cell with vacuum): from 18 s (24 atoms) to 26 s (40 atoms) on 16 vCPUs, summing to 90 s.", "r²SCAN+rVV10 single point, 12 runs: from 15 s (8 atoms, 54 k-points) to 63 s (24 atoms, 9 k-points, cell with vacuum) on 4 vCPUs (Intel Xeon), summing to 7.0 min.", "r²SCAN+rVV10 relaxation in a fixed cell, 8 runs (cell with vacuum): from 13 s (24 atoms, 12 k-points, 5 steps) to 59 s (40 atoms, 9 k-points, 4 steps) on 16 vCPUs, summing to 3.5 min.", "r²SCAN+rVV10 single point with band energies, 4 runs (cell with vacuum): from 22 s (24 atoms, 15 k-points, bands at 26 k-points) to 74 s (40 atoms, 9 k-points, bands at 16 k-points) on 16 vCPUs, summing to 2.6 min.", "r²SCAN+rVV10 single point with band energies, 2 runs (8 atoms, bands at 1 k-point): 13 s (45 k-points) and 16 s (54 k-points) on 4 vCPUs (Intel Xeon).", "HSE06 single point with band energies (8 atoms, 54 k-points, bands at 2 k-points): 14 s on 16 vCPUs (AMD EPYC).", "HSE06 single point, 4 runs (cell with vacuum): from 29 s (16 atoms, 6 k-points) to 32 s (24 atoms, 4 k-points) on 16 vCPUs, summing to 2.0 min.", "Together these used 4.3 vCPU-hours.", "These runs were for 4 cuts of its faces together."]}}